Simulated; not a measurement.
{"formula": "Ag3VS4", "space_group": "Pmn2_1", "property": "spontaneous polarisation and its reversal", "method": {"name": "r²SCAN, by the Berry phase along a path from a relaxed non-polar structure, at 0 K", "program": "The DFT code, with our own scripts for that structure, the path, the branch and the barrier", "known_error": "In our tests on 22 ferroelectric phases, the polarisation at 0 K was typically 28% from the one measured at finite temperature and usually too high, by half or more in all five with barriers under 5 meV per atom. At worst it was 6.6 times the measured one in SrBi₂Ta₂O₉ and 3.5 times in Sn₂P₂S₆, or 1.9 and 2.3 times other published values, which we took up only after seeing those misses. No measurement tests the barrier or the field."}, "notes": ["The polarisation is the change from the reference, a non-polar structure halfway to the reversed crystal, on the one branch that the Berry phase follows over 11 points of a path from there to the crystal, which are interpolated and not relaxed. It is the charge that this route carries, and one that moves other atoms, or turns whole molecules, can give another size or the opposite sign.", "The reference was relaxed with its symmetry held, and is given with its own axes, origin and order of sites.", "The reference is the top of the path. Another route could be easier.", "Of six far references that were found, DFT was given only the nearest two.", "References were sought only in the crystal's primitive cell. An antipolar order that needs a larger cell wasn't tried, and could lie far lower, even below the crystal.", "The remaining notes are on the crystal's structure and ground state.", "r²SCAN puts Cu's and Ag's filled d levels too high, so such a compound's gap is typically 0.6 to 1.1 eV too narrow, and can close."], "caution": "Some of these results are doubtful; see the notes after them.", "values": {"spontaneous_polarisation_μC_per_cm2": 65.6, "switching_barrier_upper_bound_meV_per_atom": 173, "polar_well_depth_upper_bound_meV_per_atom": 173, "ideal_switching_field_upper_bound_MV_per_cm": 58.3, "its_components_along_the_axes_μC_per_cm2": {"c": -65.6}, "quanta_between_branches_μC_per_cm2": {"c": 30.3}, "shifts_along_the_polarisation_Å": {"Ag1": 0.94, "Ag2": 0.98, "V": 0.84, "S1": 0.09, "S2": -0.35, "S3": 0.13}, "reference_band_gap_eV": 0.23, "reference_energy_above_the_crystal_meV_per_atom": 173, "reference_structure": {"space_group": "Pmmn", "origin_choice": 2, "cell": {"a": 5.12, "b": 9.435, "c": 6.697}, "sites": [["Ag", "2a", 0.25, 0.25, 0.1089], ["Ag", "4e", 0.25, 0.5088, 0.6255], ["V", "2b", 0.25, 0.75, 0.133], ["S", "2a", 0.25, 0.25, 0.7398], ["S", "2b", 0.25, 0.75, 0.8067], ["S", "4e", 0.25, 0.533, 0.2447]]}}, "structure": {"cell": {"a": 7.736, "b": 6.824, "c": 6.692}, "sites": [["Ag", "2a", 0, 0.1507, 0], ["Ag", "4b", 0.2487, 0.3221, 0.4933], ["V", "2a", 0, 0.8218, 0.5137], ["S", "2a", 0, 0.1193, 0.626], ["S", "2a", 0, 0.8242, 0.1921], ["S", "4b", 0.2309, 0.6716, 0.6204]], "relaxed_in": "r²SCAN", "starting_structure": "a calculated one from the Alexandria database"}, "ground_state": {"method": "r²SCAN", "program": "dft", "energy_above_hull_meV_per_atom": 0, "magnetic_order": "none"}, "notes_on_the_results": {"notes": ["The shifts of the crystal's sites run from the reference to the crystal, and are measured from the mean of the S atoms. The largest shift in any direction is 1.04 Å, of Ag.", "The ideal field comes from the path's steepest slope of the energy against the polarisation, with the whole crystal turning over at once. That is 3.1 times the path's mean slope, against 1.5 in a simple double well. Much of it may therefore arise because the points between the ends aren't relaxed. Real crystals switch at far lower fields, by moving the walls between domains, if they don't break down first.", "The path has a gap at every point that was calculated.", "The search went on to far references, which take a large shear, or a shift of over 1.2 Å for some atom or 0.56 Å as a root mean square, but any that DFT was given couldn't be relaxed, or changed too far as it relaxed."]}, "run_times": {"this_property": ["r²SCAN relaxation, 7 runs (16 atoms): from 9 s (72 k-points, 3 steps) to 31 s (54 k-points, 18 steps) on 16 vCPUs (AMD EPYC), summing to 2.3 min.", "r²SCAN single point (16 atoms, 120 k-points): 21 s on 4 vCPUs (AMD EPYC).", "r²SCAN single point (16 atoms, 308 k-points): 20 s on 16 vCPUs (AMD EPYC).", "r²SCAN single point with band energies (16 atoms, 72 k-points, bands at 91 k-points): 14 s on 16 vCPUs (AMD EPYC).", "r²SCAN single point with band energies, 3 runs (16 atoms, 72 k-points): from 20 s (bands at 10 k-points) to 25 s (bands at 20 k-points) on 4 vCPUs (AMD EPYC), summing to 66 s.", "r²SCAN single point with Berry-phase polarisation, 13 runs (16 atoms, 120 k-points): 32 to 44 s each on 4 vCPUs (AMD EPYC), summing to 8.8 min.", "The learned potential PET-OMat, screening of polarisation-switching paths (16 atoms, 6 paths): 36 s on 4 vCPUs (AMD EPYC).", "Together these used 89 vCPU-minutes."]}}